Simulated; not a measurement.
{"formula": "IrSn4", "space_group": "I4_1/acd", "property": "orbital make-up of the electronic states", "method": {"name": "r²SCAN, with Löwdin's projections of the states", "program": "our DFT code", "known_error": "In our tests on 61 crystals, our DFT code and VASP agreed within 0.05 eV on a centre and 1 point on a share nine times in ten, but another choice of orbitals often changes a share by 10 to 60% of itself, and typically moves a centre by 0.1 eV, or by 0.3 for an early metal's d and 0.7 for a metal's p."}, "notes": ["Our DFT code projects the states on free atoms' orbitals, made orthogonal by Löwdin's method, and our own script averages over energy, so counts and shares are approximate.", "A shell's centre is the mean energy of the middle 80% of its filled states, over all its element's atoms, and its marks are the means around their 10% and 90% points. Its count includes its share of the bonds, so a formally empty shell has one too.", "Energies are from the Fermi level, and states are counted down to −12 eV, or −17 for Sn 5s and Sn 5p. A shell may have gaps between its marks, so its centre is a mean and needn't be a level. Weight in a distant band can pull a mark far out, and the centre too.", "Densities of states are of both spins, and are converged to about 5%, except beside narrow peaks and in dips. Those at the Fermi level are averaged over about 0.1 eV, so beside a steep edge they take in its tail.", "The rest of the states lies in shells that aren't named, such as most elements' outer s, or in no orbital, as between the atoms. Most metals' empty p shells aren't projected on, so their neighbours' counts and shares take in part of that weight.", "These states are calculated without spin–orbit coupling, which would split Ir 5d and Sn 5p.", "The remaining notes are on the crystal's structure and ground state.", "A real form can lie above another if it is made at high pressure or temperature. DFT can also misrank two forms, as r²SCAN puts rutile above anatase, and hcp Co above bcc.", "r²SCAN puts grey tin, the reference for Sn, about 0.1 eV per atom too far below white tin, the metal (against the real difference in Mehl et al., arXiv:2010.07168). So a metal's formation energy can be about 0.1 eV too high for each Sn atom, as our fit to measured intermetallics also finds, with a wide scatter. That changes its energy above the hull only where elemental Sn is a competing phase."], "caution": "The crystal's structure or ground state is in some doubt; see the notes after the results.", "values": {"filled_shells": {"Ir 5d": {"electrons_per_atom": 8.2, "centre_eV": -2.88, "lower_mark_eV": -5.2, "upper_mark_eV": -1.3}, "Sn 5s": {"electrons_per_atom": 1.5, "centre_eV": -7.08, "lower_mark_eV": -10.2, "upper_mark_eV": -2.2}, "Sn 5p": {"electrons_per_atom": 2.4, "centre_eV": -3.44, "lower_mark_eV": -8.4, "upper_mark_eV": -0.7}}, "states_at_the_fermi_level_per_eV_per_atom": 0.33, "mean_states_per_eV_per_atom_in_ranges_from_the_fermi_level": {"−1.5 to 0 eV": 0.57, "−0.3 to 0 eV": 0.33, "0 to 0.3 eV": 0.3, "0 to 1.5 eV": 0.32}, "shares_at_the_fermi_level_percent": {"Sn 5p": 70, "Sn 5s": 14, "Ir 5d": 11, "the rest": 5}, "states_at_the_fermi_level_per_eV_per_atom_of_its_element": {"Ir 5d": 0.18, "Sn 5s": 0.06, "Sn 5p": 0.29}}, "structure": {"origin_choice": 2, "cell": {"a": 6.331, "c": 23.149}, "sites": [["Ir", "8b", 0, 0.25, 0.125], ["Sn", "32g", 0.1767, 0.0743, 0.4386]], "relaxed_in": "r²SCAN", "starting_structure": "a measured one from the Crystallography Open Database"}, "ground_state": {"method": "r²SCAN", "program": "our DFT code", "energy_above_hull_meV_per_atom": 29, "magnetic_order": "none"}, "notes_on_the_results": {"notes": ["Within 1.5 eV of the Fermi level the density of states, per eV and atom and averaged over about 0.1 eV, is highest (0.91) at −1.45 eV. Within 1.5 eV of the Fermi level it is lowest (0.23) at +0.35 eV.", "The remaining notes are on the crystal's structure and ground state.", "Another structure of this formula, one built by analogy with a form of RhSn₄, in space group P3_121, lies 16 meV per atom below the crystal."]}, "run_times": {"this_property": ["Our DFT code, r²SCAN single point with density of states (20 atoms, 6×6×6 k-mesh, 11×11×11 k-mesh for the density of states): 68 s on 16 vCPUs (AMD EPYC)."]}}